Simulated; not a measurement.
{"property": "binding of a point defect to a dislocation", "host": "Si", "host_structure": "diamond-cubic", "dislocation": "90° Shockley partial", "burgers_vector": "1/6⟨112⟩, 2.22 Å long", "line": "⟨110⟩", "glide_plane": "{111}", "form": "glide set, with the double-period reconstruction", "defect": "Ni in place of Si", "series": ["Substitutes for Si, and its vacancy, at the 90° Shockley partial (double period) in Si, by defect", "Ni in place of Si at the dislocations of Si, by dislocation", "Substitutional Ni at the 90° Shockley partial (double period) in diamond-cubic elements, by host"], "definition": "The defect's energy in the perfect crystal less that at its best place found at the core, each over the same cell without it, so that a positive value means attraction. The defect is defined by the atoms added and removed, and may take any shape. The main value has the Fermi level at the middle of each method's own gap, and on each side the charge that HSE06 makes stable there, among those found. The cores' own bands keep their filling.", "cell": "A periodic cell of 576 atoms, 15.4 Å long along the line, has two straight dislocations of opposite sign, joined by a ribbon of intrinsic stacking fault. Each lies 19 Å from the nearest other, and the cell was strained to cancel its mean stress, except along the line. One dislocation takes the defect.", "method": "Plane-wave PAW DFT in our DFT code, at 0 K, with no vibrations or spin–orbit coupling. Every run has a cutoff of 330 eV (the middle of its fade, and below the program's default for many elements) and Gaussian smearing of 0.01 eV. r²SCAN relaxed the structures, at its own lattice. The values in HSE06 and a dielectric-dependent r²SCAN hybrid (8.5% exact exchange, which is 1/ε∞ in r²SCAN) are single points on those. Each supercell's energy follows our DFT code's search for lower electronic states, magnetic ones included. The reference is a perfect supercell of 576 atoms with the same length along the line. Forces are under 0.02 eV/Å, at the k-point (¼, ¼, ¼). Charged cells have Kumagai and Oba's correction, with r²SCAN's static permittivity (a mean of 11.7), and the two cells are aligned by the potential at the atoms farthest from the cores. A charge counts only where our own test finds its carriers bound to the defect, and not spread through the cell or along a core. A carrier that only a hybrid's own relaxation would trap is missed.", "search": "At the core the learned potential PET-OMat made 79 relaxations, from unlike sites and from random leaps. At each charge of the main search another learned potential relaxed 59 starts. DFT relaxed 15 structures: the lowest of those and some sites picked for their strain or bonding, and at other charges its own lowest and some with a bond opened. The perfect crystal was searched likewise, with 11 in DFT.", "known_errors": "This kind of calculation missed its small check against measurements. In Si, r²SCAN binds neutral O 44% and neutral B 90% more strongly than measured, and neutral Au 53% more weakly, though measurements average over sites. A weaker check of sites, mostly against images of nitride alloys, passed with 9 of 10: in eight cases in GaN, AlN and diamond (four from one experiment) r²SCAN puts the solute on the observed side of the core, as its size alone would, and in GaN it picks the dislocation that gathers more Al, but not the one that gathers more Mg. Binding energies in other hosts, and the charge levels, are unchecked. In 15 repeats, a cell with 1.8 times the atoms changed r²SCAN's binding by 0.025 eV (3%) on average, and by up to 0.08 eV (20%) for a charged dopant in GaAs. In 5, a longer line changed it by 0.016 eV (1%) on average. In 29 random cases, two searches from different seeds, one twice as wide and neither with exchanges of atoms, gave main values within 0.05 eV in 25. For a vacancy and an interstitial in SiC they differed by 0.6 and 0.7 eV (19 and 66%). In 6 cases the energy at some charge differed by over 0.1 eV, so the other charges and the levels are less sure. On 67 bindings in 14 semiconductors, r²SCAN in VASP differed by 0.024 eV (2%) on average, and at most by 0.18 eV (43%), for Cu in InP. That leaves out five in which VASP ended in another spin state, and those in which it gave no value. In 58 tests of r²SCAN, PBEsol and RPBE on small cells, these settings gave forces within 0.5% of those at 600 eV with the default cores.", "charge": {"at_the_core": 0, "in_the_perfect_crystal": -1}, "binding_energy_eV": {"r²SCAN": 1.14, "HSE06": 1.3, "dielectric-dependent r²SCAN hybrid": 1.15}, "agreement": "All find attraction. They span 0.16 eV, or 13% of their mean size.", "by_charge": {"+2": {"r²SCAN at the core": "leaves holes in a band", "r²SCAN in the perfect crystal": "4 Si at 2.27 Å, 0.0 μB, and metastable, as freeing carriers to a band gains 0.09 eV"}, "+1": {"r²SCAN at the core": "not calculated", "r²SCAN in the perfect crystal": "4 Si at 2.26–2.27 Å, 1.0 μB"}, "0": {"r²SCAN at the core": "4 Si at 2.22–2.33 Å, 0.0 μB", "r²SCAN in the perfect crystal": "4 Si at 2.23–2.26 Å, 0.0 μB", "binding_eV": {"r²SCAN": 1.11, "HSE06": 1.3}}, "−1": {"r²SCAN at the core": "4 Si at 2.18–2.29 Å, 1.0 μB", "r²SCAN in the perfect crystal": "4 Si at 2.25 Å, 3.0 μB", "binding_eV": {"r²SCAN": 1.07, "HSE06": 1.21}}, "−2": {"r²SCAN at the core": "4 Si at 2.18–2.25 Å, 0.0 μB", "r²SCAN in the perfect crystal": "4 Si at 2.22–2.23 Å, 2.0 μB, and metastable, as freeing carriers to a band gains 0.14 eV"}}, "charge_levels": {"about": "Transitions between the charges that count, in eV above the perfect crystal's valence edge, so with no shallow, hydrogen-like ones. HSE06 has only the charges that r²SCAN makes stable in or near its gap, at the core or in the crystal. The core's are given only within the window in which the clean core stays neutral, as judged by the clean array's bands and by opening a bond to trap two carriers.", "r²SCAN": {"crystal's_gap": 0.77, "in_the_perfect_crystal": {"+1/0": 0.09, "0/−1": 0.42}, "window": [0.07, 0.59], "at_the_core": {"0/−1": 0.46}, "binding_eV_with_the_Fermi_level_at_the_window's_ends": [1.09, 1.07]}, "HSE06": {"crystal's_gap": 1.15, "in_the_perfect_crystal": {"+1/0": 0.12, "0/−1": 0.57, "−1/−2": 1.09}, "window": [0.09, 0.97], "at_the_core": {"0/−1": 0.66, "−1/−2": 0.88}, "binding_eV_with_the_Fermi_level_at_the_window's_ends": [1.27, 1.3]}}, "by_place": {"about": "r²SCAN's binding at each unlike place that it relaxed, with the charge 0 there and in the perfect crystal.", "columns": ["x from the core's middle (Å)", "y", "the clean site's volume (% over the crystal's)", "nearest atoms", "binding (eV)"], "rows": [[0.8, -0.3, 0.8, "4 Si at 2.22–2.33 Å", 1.11], [-0.8, -0.4, 0.8, "4 Si at 2.23–2.29 Å", 1.06], [0.9, -0.4, 0.0, "4 Si at 2.24–2.29 Å", 1.06], [-0.6, 0.6, 2.2, "4 Si at 2.22–2.30 Å", 0.91], [0.1, 2.7, 6.6, "4 Si at 2.27–2.31 Å", 0.74], [-2.4, -3.4, -5.9, "4 Si at 2.19–2.22 Å", 0.47], [10.0, 10.0, 0.1, "4 Si at 2.25–2.26 Å, with 2 μB, for 0 in the crystal", 0.01, "between the dislocations"]]}, "structures_in_r²SCAN": {"about": "Of the main states. Atoms are given in Å from the guest, with z along the line, and at the core y normal to {111}. The crystal's nearest neighbours are 2.36 Å apart. A Löwdin charge depends on its basis, and suits only a comparison of the two places.", "clean_core": {"period_ang": 7.7, "in_7.70_ang_of_line": {"rings_of_3_4_5_or_7_atoms": {"5": 4, "7": 8}, "atoms_without_their_four_usual_neighbours": {}}, "shortest_and_longest_bonds_ang": {"Si–Si": [2.31, 2.46]}, "least_and_greatest_bond_angle_deg": [94, 134]}, "at_the_core": {"ang_from_the_core's_middle": 0.9, "side": "level with its middle", "clean_site's_Voronoi_volume_percent_over_the_crystal's": 0.8, "clean_site's_neighbours": {"Si": 4}, "electron's_potential_energy_at_the_clean_site_over_the_far_atoms'_eV": -0.13, "nearest_atoms": "4 Si at 2.22–2.33 Å", "ang_off_its_site": 1.42, "host_atoms_that_moved_over_0.3_bonds": 1, "Lowdin_charge_e": 0.53, "moment_added_to_the_cell_muB": 0.0, "atoms": ["Ni 0.00 0.00 0.00", "Si -0.93 0.63 1.92", "Si -0.64 -2.18 -0.32", "Si -1.25 0.58 -1.86", "Si 1.90 -0.14 1.35", "Si 2.87 0.74 -0.61", "Si 2.06 -0.18 -2.67", "Si -0.81 3.04 1.62", "Si 0.30 -3.18 1.60", "Si -0.12 -0.18 -3.72", "Si -3.37 -0.01 1.64", "Si 2.47 -2.42 1.52", "Si -0.85 2.99 -2.18", "Si 0.33 -3.24 -2.19", "Si 2.67 3.11 -0.41", "Si -0.26 -0.17 4.11", "Si -3.52 0.01 -2.23", "Si -2.80 -3.09 -0.34", "Si 2.50 -2.46 -2.36"]}, "in_the_perfect_crystal": {"nearest_atoms": "4 Si at 2.25 Å", "ang_off_its_site": 0.0, "host_atoms_that_moved_over_0.3_bonds": 0, "Lowdin_charge_e": 0.61, "moment_added_to_the_cell_muB": 3.0, "guest's_Hirshfeld_moment_muB": 1.0, "charge_correction_eV": 0.07, "atoms": ["Ni 0.00 0.00 0.00", "Si 0.00 2.25 0.00", "Si 1.06 -0.75 -1.84", "Si 1.06 -0.75 1.84", "Si -2.12 -0.75 0.00", "Si -1.10 3.12 -1.90", "Si 3.30 -0.01 -1.92", "Si -3.31 -0.01 -1.90", "Si 3.30 -0.01 1.92", "Si -1.10 3.13 1.90", "Si -3.31 -0.01 1.90", "Si 2.19 3.13 0.00", "Si 1.11 -3.11 -1.92", "Si 1.11 -3.11 1.92", "Si 0.01 -0.01 3.82", "Si -2.22 -3.11 0.00", "Si 0.01 -0.01 -3.82"]}}, "run_times": ["r²SCAN relaxation of the host alone in the dipole's cell, with a search for lower electronic states, in our DFT code (576 atoms): 339 s on 32 vCPUs (AMD EPYC).", "a search of a defect's sites and shapes, with the learned potential PET-OMat, 2 runs (576 atoms): 108 to 230 s each on 16 vCPUs (AMD EPYC).", "r²SCAN relaxation of the defect in the dipole's cell, with a search for lower electronic states, in our DFT code, 15 runs (576 atoms): 49 to 76 s each on one H100.", "relaxations with a learned potential, and not DFT, 9 runs (576 atoms): 5 to 11 s each on one shared H100.", "r²SCAN relaxation of the host after the guest has left, in the dipole's cell, with a search for lower electronic states, in our DFT code (576 atoms): 26 s on one H100.", "HSE06 single point of the defect in the dipole's cell, with a search for lower electronic states, in our DFT code, 3 runs (576 atoms): 64 to 77 s each on one H100.", "HSE06 single point of the host alone in the dipole's cell, with a search for lower electronic states, in our DFT code (576 atoms): 44 s on one H200.", "r²SCAN relaxation of carriers that the clean core traps, in the dipole's cell, with a search for lower electronic states, in our DFT code, 2 runs (576 atoms): 328 to 339 s each on 32 vCPUs (AMD EPYC).", "dielectric-dependent r²SCAN hybrid single point of the defect in the dipole's cell, with a search for lower electronic states, in our DFT code (576 atoms): 87 s on one H100.", "dielectric-dependent r²SCAN hybrid single point of the host alone in the dipole's cell, with a search for lower electronic states, in our DFT code (576 atoms): 54 s on one H200.", "r²SCAN relaxation of the host alone in the perfect supercell, with a search for lower electronic states, in our DFT code (576 atoms): 321 s on 32 vCPUs (AMD EPYC).", "r²SCAN relaxation of the defect in the perfect supercell, with a search for lower electronic states, in our DFT code, 11 runs (576 atoms): 51 to 112 s each on one H100.", "HSE06 single point of the defect in the perfect supercell, with a search for lower electronic states, in our DFT code, 5 runs (576 atoms): 77 to 140 s each on one H100.", "HSE06 single point of the host alone in the perfect supercell, with a search for lower electronic states, in our DFT code (576 atoms): 47 s on one H100.", "dielectric-dependent r²SCAN hybrid single point of the defect in the perfect supercell, with a search for lower electronic states, in our DFT code (576 atoms): 77 s on one H100.", "dielectric-dependent r²SCAN hybrid single point of the host alone in the perfect supercell, with a search for lower electronic states, in our DFT code (576 atoms): 56 s on one H200."]}